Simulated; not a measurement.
{"formula": "CdSc2S4", "space_group": "Fd-3m", "property": "relaxed structure and ground state", "method": {"name": "LDA", "program": "dft", "in_general": "The crystal is relaxed with density functional theory in a plane-wave PAW code, using LDA, the local density approximation, with spin. DFT starts from a learned potential's guess (PET-MAD or PET-OMat) where that lies near the starting structure, and from the starting structure too where the guess goes far. A few collinear magnetic orders are tried wherever a moment survives, and the relaxation keeps the starting symmetry unless such an order lowers it. All this is at 0 K, for perfectly ordered crystals, without zero-point energy, spin–orbit coupling, a Hubbard U or long-range dispersion forces.", "caveats": ["Its PAW files were made for PBE, and in tests two programs' LDA formation energies typically differed by 0.01 eV per atom, and by 0.02 in oxides."]}, "structure": {"origin_choice": 2, "cell": {"a": 10.559}, "sites": [["Cd", "8a", 0.125, 0.125, 0.125], ["Sc", "16d", 0.5, 0.5, 0.5], ["S", "32e", 0.2599, 0.2599, 0.2599]], "relaxed_in": "LDA", "starting_structure": "a calculated one from the Materials Project", "before_relaxation": {"space_group": "Fd-3m", "origin_choice": 2, "cell": {"a": 10.79}, "sites": [["Cd", "8a", 0.125, 0.125, 0.125], ["Sc", "16d", 0.5, 0.5, 0.5], ["S", "32e", 0.2603, 0.2603, 0.2603]]}}, "values": {"volume_Å3_per_atom": 21.02, "density_g_per_cm3": 3.73, "formation_energy_eV_per_atom": -1.636, "band_gap_eV": 0.65, "least_direct_gap_eV": 0.65, "magnetic_order": "none"}, "notes_on_the_results": {"notes": ["Relaxed CdSc₂S₄: space group Fd-3m, 14 atoms in the primitive cell, 21.02 Å³ per atom, 3.73 g/cm³", "Neighbours: Cd has 4 S at 2.47 Å [CdS₄ tetrahedron]. Sc has 6 S at 2.54 Å [ScS₆ octahedron, angles 85 to 95°]. S has 1 Cd at 2.47 Å and 3 Sc at 2.54 Å. The shortest Sc–Sc distance is 3.73 Å.", "Formation energy: −1.636 eV per atom, from hcp Cd (space group P6_3/mmc), hcp Sc (space group P6_3/mmc) and orthorhombic S₈ (space group Fddd).", "Magnetism: no moments survive from a start with parallel spins.", "Band gap (LDA): 0.65 eV, direct, at Γ."]}, "run_times": {"this_calculation": ["LDA single point, 3 runs (14 atoms): from 4 s (3×3×3 k-mesh, spin-polarised) to 11 s (128 k-points) on 4 vCPUs (AMD EPYC), summing to 25 s.", "LDA relaxation (14 atoms, 4×4×4 k-mesh, 5 steps): 15 s on 4 vCPUs (AMD EPYC).", "LDA single point with band energies, 2 runs (14 atoms, 5×5×5 k-mesh): 7 s (bands at 2 k-points) and 15 s (bands at 32 k-points) on 4 vCPUs (AMD EPYC).", "Together these used 4.1 vCPU-minutes."]}}